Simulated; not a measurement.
{"formula": "Ca4RhO6", "space_group": "R-3c", "property": "Bader charges", "method": {"name": "r²SCAN, with Bader's analysis of the density", "program": "our DFT code", "known_error": "In our tests on over 100 crystals, our DFT code's and VASP's mean charges of an element differed by 0.01 e in the median, and by about 0.3 e at most, in perchlorates, where our DFT code's match a calculation with all the electrons."}, "notes": ["Sites are numbered by element in the order of the structure's list, and are given only where an element's atoms differ by 0.05 e or more.", "A Bader charge is not an oxidation state: in a salt it's usually smaller, and in an alloy it also counts how the atoms share the space.", "Our own script averages the atoms' charges, and gives any maximum of the density on a bond between two like atoms of a non-metal or metalloid to those atoms.", "Electrons between the atoms, as in an electride, count as an atom's unless the density has a maximum there.", "The remaining notes are on the crystal's structure and ground state.", "Without a U, r²SCAN can turn an insulating oxide or halide with moments into a metal.", "r²SCAN can give a metal moments that are too large, or that the real one lacks, and can choose the wrong order."], "caution": "The crystal's structure or ground state is in some doubt; see the notes after the results.", "structure": {"cell": {"a": 9.282, "c": 11.134}, "sites": [["Ca", "6a", 0, 0, 0.25], ["Ca", "18e", 0.364, 0, 0.25], ["Rh", "6b", 0, 0, 0], ["O", "36f", 0.0315, 0.1911, 0.3961]], "relaxed_in": "r²SCAN", "starting_structure": "a calculated one from the Alexandria database"}, "values": {"mean_charges_e": {"Ca": 1.56, "Rh": 1.47, "O": -1.28}, "charges_of_unlike_sites_e": {"Ca1": 1.5, "Ca2": 1.58}, "mean_basin_volumes_Å3": {"Ca": 11.6, "Rh": 10.4, "O": 13.6}}, "ground_state": {"method": "r²SCAN", "program": "our DFT code", "energy_above_hull_meV_per_atom": 15, "magnetic_order": "ferromagnetic", "kind_of_order_is_decided_in_this_method": false}, "notes_on_the_results": {"notes": ["The remaining notes are on the crystal's structure and ground state.", "The magnetic order is undecided, since the lowest states are too close to rank with confidence.", "A distortion to a lower symmetry strains the crystal by up to 0.9% and shifts atoms by up to 0.03 Å, which is averaged out in the structure that is given.", "The ground state leaves out spin–orbit coupling, which is strong on Rh, and can change or remove the moments, and with them the order and any gap."]}, "run_times": {"this_property": ["Our DFT code, r²SCAN single point with Bader charges (44 atoms, 160 k-points, spin-polarised): 3.1 min on 16 vCPUs (AMD EPYC)."]}}